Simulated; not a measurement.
{"formula": "LuCrO3", "space_group": "Pnma", "property": "magnetic ground state among collinear orders", "method": {"name": "r²SCAN+U (U = 1 eV on Cr)", "program": "dft", "known_error": "On oxides and halides with a U in our tests, it told rightly whether a magnet has a net moment or is an antiferromagnet in 158 of 184, missed measured ordered moments by 0.3 μB on average, and gave an order to 10 of 11 that really have none. Its competing phases and elements may have used one too. Put on one zero, their energies agreed within 0.13 meV per atom in nine of ten, but about one magnetic run in fifty ended in another state."}, "notes": ["The moments are spins alone, and a site's is that within a sphere whose radius is about 0.4 of its atom's shortest bond.", "In our tests on oxides, the gap in r²SCAN with a U missed measured ones by 0.5 eV on average, and was about as often too wide as too narrow."], "caution": "Some of these results are doubtful; see the notes after them.", "structure": {"cell": {"a": 5.502, "b": 7.485, "c": 5.167}, "sites": [["Lu", "4c", 0.0716, 0.25, 0.479], ["Cr", "4a", 0, 0, 0], ["O", "4c", 0.4566, 0.25, 0.6185], ["O", "8d", 0.1952, 0.5597, 0.6893]], "relaxed_in": "r²SCAN+U (U = 1 eV on Cr)", "starting_structure": "a calculated one from the Materials Project"}, "values": {"magnetic_order": "antiferromagnetic", "kind_of_order_is_decided_in_this_method": true, "net_moment_μB_per_formula_unit": 0.0, "site_moments_μB": {"Cr": [2.38, -2.38]}, "list_of_orders": [{"order": "the ground state's order (spins opposed in all of the Cr–Cr pairs at 3.74 Å, all at 3.78 Å and none at 5.17 Å)", "energy_meV_per_magnetic_atom": -16.8}, {"order": "spins opposed in half of the Cr–Cr pairs at 3.74 Å, all at 3.78 Å and none at 5.17 Å", "energy_meV_per_magnetic_atom": -15.7}, {"order": "spins opposed in none of the Cr–Cr pairs at 3.74 Å, all at 3.78 Å and none at 5.17 Å", "energy_meV_per_magnetic_atom": -14.9}, {"order": "spins opposed in all of the Cr–Cr pairs at 3.74 Å, half at 3.78 Å and all at 5.17 Å", "energy_meV_per_magnetic_atom": -10.0}, {"order": "parallel spins", "energy_meV_per_magnetic_atom": 0}]}, "measured": ["The measured magnetic order is antiferromagnetic, in a G-type pattern, at 1.5 K, by neutron diffraction, on a powder (Muñoz et al., Acta Crystallographica Section B: Structural Science, Crystal Engineering and Materials, 2024).", "The measured ordered moment of its Cr atoms is 2.76 μB, at 1.5 K, by neutron diffraction, on a powder (Muñoz et al., Acta Crystallographica Section B: Structural Science, Crystal Engineering and Materials, 2024).", "A real order can be non-collinear, or repeat over a longer distance than any of the few arrangements that are calculated.", "An ordered moment that is measured by neutrons includes the orbital part, and in an antiferromagnet is lowered by zero-point fluctuations of the spins, while a calculated one is the spin within a sphere."], "ground_state": {"method": "r²SCAN+U", "program": "dft", "energy_above_hull_meV_per_atom": 0}, "notes_on_the_results": {"notes": ["By their coarse meshes of k-points, the list's energies can be several meV off.", "Spins are opposed in all of the Cr–Cr pairs at 3.74 Å and in all at 3.77 Å. The spins form alternating (110) layers, 2.2 Å apart. The pairs that O bridges at over 140° are Cr–O–Cr at 3.74 Å (141°) and 3.77 Å (143°), all opposed.", "This is the lowest state found from 18 collinear starts. The list's distances and energies, per Cr, are from rougher runs with fewer k-points, on the structure relaxed from parallel spins. With the two compared states relaxed and with the full k-points, this state lies 17.9 meV per Cr below parallel spins. The list leaves out further states, from −9.9 up."]}}